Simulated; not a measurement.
{"formula": "K3InNp2O9", "space_group": "P-3m1", "property": "relaxed structure and formation energy", "method": {"name": "r²SCAN", "program": "dft", "known_error": "On compounds of Pa to Cm in our tests, with or without rVV10, it missed over 50 measured formation enthalpies by 0.07 to 0.08 eV per atom and 147 volumes by 2.2% on average."}, "notes": ["A learned potential took the relaxation's first steps, and DFT finished it. No distortion of lower symmetry was looked for, except any that an order of spins or orbitals brings, so the crystal may be unstable against one.", "The values with spin–orbit coupling rest on a further run, with no atom moved and the spins started along c. All the others leave it out. With Pa to Cm we haven't tested the coupling's effect on the formation energy against measurement, and it can differ much between functionals and between programs.", "The hull is built from a list of measured and predicted phases of these elements, in the same method. Most of those were relaxed by a learned potential and then loosely by DFT, which in a few left the potential's cell as it was.", "In our tests the cohesive energies of Th to Cm missed by up to 1 eV per atom.", "A label such as K1 counts that element's sites, in the structure's order.", "The formation energy is relative to bcc K, tetragonal In, α-Np and O₂ molecules.", "Our list of phases has no other structure of this formula, so none was compared.", "A partly filled 5f shell has several states in r²SCAN, and a calculation can end in one that is up to 0.1 eV per atom above the lowest, with another gap and another ranking of the magnetic orders.", "The moments on neptunium are the spins alone, without the orbital moment, which opposes the spin and is usually as large or larger. The real moments on neptunium, and their order, may be quite different, or they may vanish.", "Neptunium has no stable isotope, so this crystal is radioactive.", "With spin–orbit coupling a gap in r²SCAN is usually too narrow, so it needn't be nearer the real one than the gap without.", "r²SCAN can choose the wrong magnetic order, or give one to a crystal that really has none."], "structure": {"cell": {"a": 5.934, "c": 7.288}, "sites": [["K", "1a", 0, 0, 0], ["K", "2d", "1/3", "2/3", 0.3402], ["In", "1b", 0, 0, 0.5], ["Np", "2d", "1/3", "2/3", 0.8279], ["O", "3e", 0.5, 0, 0], ["O", "6i", 0.1717, 0.8283, 0.6728]], "relaxed_in": "r²SCAN", "before_relaxation": {"source": "a calculated one from the Alexandria database", "space_group": "P-3m1", "cell": {"a": 6.002, "c": 7.367}, "sites": [["K", "1a", 0, 0, 0], ["K", "2d", "1/3", "2/3", 0.3402], ["In", "1b", 0, 0, 0.5], ["Np", "2d", "1/3", "2/3", 0.829], ["O", "3e", 0.5, 0, 0], ["O", "6i", 0.1724, 0.8276, 0.674]]}}, "values": {"formation_energy_eV_per_atom": -2.623, "energy_above_hull_meV_per_atom": 17, "cohesive_energy_eV_per_atom": 5.24, "band_gap_eV": 2.03, "gap_is_direct": false, "least_direct_gap_eV": 2.04, "density_g_per_cm3": 6.35, "volume_Å3_per_atom": 14.82, "magnetic_order": "antiferromagnetic", "kind_of_order_is_decided_in_this_method": true, "net_moment_μB_per_formula_unit": 0.0, "formation_energy_with_spin_orbit_eV_per_atom": -2.658, "band_gap_with_spin_orbit_eV": 1.67, "dimensions_of_bonding": 3, "is_polar": false, "nearest_neighbours_Å": {"Np–O": 2.01, "In–O": 2.17, "K–O": 2.94}, "neighbours": {"K1": "12 O at 2.97 Å [KO₁₂ cuboctahedron]", "K2": "12 O (3 at 2.94, 6 at 2.97 and 3 at 3.01 Å) [KO₁₂ cuboctahedron]", "In": "6 O at 2.17 Å [InO₆ octahedron]", "Np": "6 O (3 at 2.01 and 3 at 2.12 Å) [NpO₆ octahedron]", "O1": "2 Np at 2.12 Å (180° apart) and 4 K (2 at 2.97 and 2 at 3.01 Å)", "O2": "1 Np at 2.01 Å, 1 In at 2.17 Å and 4 K (1 at 2.94 and 3 at 2.97 Å)"}, "shortest_distances_of_other_pairs_Å": {"K–Np": 3.55, "K–In": 3.62}, "lowest_mixture_of_other_formulas": [{"formula": "K2NpO4", "space_group": "I4/mmm", "share_of_atoms": 0.467, "formation_energy_eV_per_atom": -2.722, "structure_is_from": "the Materials Project"}, {"formula": "K2Np2O7", "space_group": "Imma", "share_of_atoms": 0.367, "formation_energy_eV_per_atom": -2.895, "structure_is_from": "Alexandria"}, {"formula": "In2O3", "space_group": "Ia-3", "share_of_atoms": 0.167, "formation_energy_eV_per_atom": -1.851, "structure_is_from": "the Materials Project"}], "energy_above_that_mixture_meV_per_atom": 17}, "notes_on_the_results": {"notes": ["Through its 6 O, In shares corners with 6 Np. Through its 6 O, Np shares corners with 3 In and 3 Np (Np–O–Np 180°). That count leaves out K.", "The band gap is indirect, from K to A. The least direct gap lies at Γ. r²SCAN puts the filled 5f levels of neptunium too high and the empty ones too low, so the real gap may be much wider than r²SCAN's, as it was by 1.5 to 2 eV in our tests of three dioxides."]}, "run_times": {"relaxation_and_ground_state": ["The learned potential PET-OMat, first guess at the structure, which DFT may not use (15 atoms): 8 s on 4 vCPUs (AMD EPYC).", "r²SCAN single point, 6 runs: from 21 s (15 atoms, 4×4×4 k-mesh, light settings) to 45 s (15 atoms, 4×4×4 k-mesh, spin-polarised) on 4 vCPUs (Intel Xeon), summing to 3.4 min.", "r²SCAN single point, 14 runs (spin-polarised): from 17 s to 55 s (both of those: 30 atoms, 32 k-points, light settings) on 16 vCPUs, summing to 7.2 min.", "r²SCAN relaxation (15 atoms, 4×4×4 k-mesh, spin-polarised, 5 steps): 49 s on 16 vCPUs (AMD EPYC).", "r²SCAN single point with band energies, 2 runs (15 atoms, 240 k-points, spin-polarised): 51 s (bands at 12 k-points) and 53 s (bands at 40 k-points) on 16 vCPUs (Intel Xeon).", "r²SCAN single point with band energies (15 atoms, 36 k-points, bands at 9 k-points, spin-polarised): 57 s on 4 vCPUs (Intel Xeon).", "r²SCAN+SOC single point with band energies, 2 runs (15 atoms, 36 k-points): 74 s (bands at 9 k-points) and 4.4 min (with a search for the band edges over many further k-points) on 16 vCPUs (Intel Xeon).", "Together these used 4.4 vCPU-hours."]}}